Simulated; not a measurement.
{"step": "NH* → H* + N*", "face": "D0₂₃-ZrAl₃(110)", "about": "Part of a network of reactions for the thermal atomic layer deposition of ZrAl3 on itself. The slab was cut from the crystal at rev-vdW-DF2's lattice (a = 4.007, c = 17.296 Å), and is 8.6 Å thick, with its lowest 57% of atoms held and Al outermost. In rev-vdW-DF2 it had the lowest surface energy of 26 endings of 5 low-index faces that aren't polar, each in its smallest cell, at chemical potentials midway between those of the film's equilibria with its two neighbouring solids. In rev-vdW-DF2's tests of this slab with Cl, CO and an adatom, a finer k-mesh than the energies' moved an energy of adsorption by up to 0.03 eV (1.9%), a wider cell (where the site was the same) by 0.01 eV (0.7%), and more held layers by 0.05 eV (3.6%), where the percentages are of those energies' mean size. The film is taken to be this form of the crystal, though it may grow in another, or be amorphous.", "method": "Plane-wave PAW DFT in our DFT code. rev-vdW-DF2 made the structures and vibrations, from starts that learned potentials proposed, and r²SCAN+rVV10, optB88-vdW and RPBE are single points on those structures. optB88-vdW is close kin to rev-vdW-DF2, so their agreement shows little, and RPBE has no dispersion, so it binds large fragments too weakly. A star marks what is adsorbed. Each fragment is alone in its cell on a clean face, where a film that grows is crowded and rough. Energies are electronic, with no zero-point energy unless they say so. The slab is Al66Zr18, with its lowest 48 atoms held, in a cell of 1.47 nm² by 22.5 Å, with a dipole correction. Its k-mesh is 2×2 shifted for structures and 3×3 shifted for energies, which are extrapolated from a Gaussian smearing of 0.2 eV. Each energy had a search for lower electronic states. rev-vdW-DF2's also tested for a magnet, and the other methods have spin only where it found one. Wavenumbers are with the slab held still, so by the reduced mass the stretch of a bond to one of its atoms is too low, by up to about half where that atom is much the lighter. Reactants and products are each at their lowest found, and apart, from runs that aren't among those timed here. Atoms count as bonded within 1.22 times the sum of their covalent radii plus 0.1 Å, and hollows of different stacking aren't told apart.", "search": "The learned potential PET-MAD began 18 scans and 40 guesses with the bonds half made, and refined the lowest, which it also tried at 24 other places. Another learned potential climbed from 32 copies of the lowest tops. DFT tried 1 of the lowest paths, and a lower one may exist. Moves between sites and conformers are taken to be faster than the step. One calculator jumped between all these structures, which is the likely cause of any warning on its trajectory's energy.", "known_errors": ["Against 15 barriers of small molecules on Ru, Rh, Ir and NiAl, derived from measurements (three are those of functionals that match molecular beams, one of them RPBE), the mean absolute error was 0.41 eV (46% of the mean size) in rev-vdW-DF2, 0.50 (55%) in r²SCAN+rVV10, 0.35 (39%) in optB88-vdW and 0.16 (18%) in RPBE. On average rev-vdW-DF2 put the 7 from the gas 0.56 eV (77%) too low, the 5 splittings on the surface 0.29 eV (31%) too low and the 3 recombinations 0.28 eV (22%) too high. In rev-vdW-DF2, 29 differences between them of over 0.2 eV (0.87 on average) were 58% off, and 86% had the right sign. So rev-vdW-DF2 missed our pass mark (0.2 eV and 25%, with differences under 50% off and 85% right in sign). RPBE met it. Trends between faces are barely tested. No measured case had a halogen, a precursor or a large ligand, or was on Mo or a silicide.", "A random 162 steps were searched again on PET-MAD alone, about three times as hard and from another seed. In rev-vdW-DF2 its top was over 0.1 eV lower (about 14% of a typical barrier) in 24, and that much higher in 11. Only 10 of the lower ones were converged saddles that lead to the products, and those were at most 0.5 eV lower.", "As a test of the program alone, VASP made r²SCAN+rVV10 single points on the same structures for 1099 steps of smaller fragments without spin. Its barriers differed from our DFT code's by a mean 0.004 eV (0.6% of their mean size), and by at most 0.03."], "outcome": "The top is a saddle that was converged on DFT's forces, with a negative curvature along its mode. DFT relaxations from its two sides gave the structures before and after it. Those could stop at 0.05 eV/Å, so either may be a shelf and no true minimum.", "top_above_the_reactants_eV": {"rev-vdW-DF2": 1.4, "r²SCAN+rVV10": 1.55, "optB88-vdW": 1.43, "RPBE": 1.46, "range": "0.15 eV, 10% of their mean size (0.15 eV without RPBE)"}, "reaction_energy_eV": {"rev-vdW-DF2": 0.23, "r²SCAN+rVV10": 0.25, "optB88-vdW": 0.18, "RPBE": 0.3, "range": "0.12 eV, 50% of their mean size (0.07 eV without RPBE)", "signs": "agree"}, "rates": {"about": "By transition-state theory, at kT/h over the highest in free energy of the top and the two sides, with no tunnelling, diffusion or count of equivalent paths. Where two fragments meet, a constant is per site, and is to be multiplied by both coverages. The adsorbate's atoms vibrate harmonically on a rigid slab, with imaginary modes and those under 50 cm⁻¹ raised to that, which understates the entropy of what is loosely bound.", "°C": [200, 300, 400], "forward": {"rev-vdW-DF2_zero_point_change_to_the_top_eV": -0.18, "rev-vdW-DF2_prefactor_over_the_top_at_300_°C_per_s": "1.0e+13", "log10_rate_constant_per_s": {"rev-vdW-DF2": [-0.1, 2.3, 3.9], "r²SCAN+rVV10": [-1.6, 1.0, 2.8], "optB88-vdW": [-0.4, 2.0, 3.7], "RPBE": [-0.7, 1.8, 3.5], "range": [1.5, 1.3, 1.1], "range_without_RPBE": [1.5, 1.3, 1.1]}}, "backward": {"rev-vdW-DF2_zero_point_change_to_the_top_eV": -0.04, "rev-vdW-DF2_prefactor_over_the_top_at_300_°C_per_s": "6.0e+12", "log10_rate_constant_per_s": {"rev-vdW-DF2": [0.7, 2.8, 4.3], "r²SCAN+rVV10": [-0.7, 1.7, 3.4], "optB88-vdW": [-0.2, 2.1, 3.7], "RPBE": [0.8, 3.0, 4.4], "range": [1.5, 1.3, 1.0], "range_without_RPBE": [1.4, 1.1, 0.9]}}}, "in_rev-vdW-DF2": {"apart": {"NH*": "N to 2 Al and 1 Zr", "H*": "H to 2 Al", "N*": "N to 2 Al and 2 Zr"}, "along_the_path": {"before": {"eV_against_the_top_on_the_structures_mesh": -1.41, "parting_N1–H2_Å": 1.02, "bonded": "N to 2 Al and 1 Zr"}, "top": {"eV_against_the_top_on_the_structures_mesh": 0.0, "parting_N1–H2_Å": 1.6, "bonded": "N to 2 Al and 1 Zr; H to 1 Zr"}, "after": {"eV_against_the_top_on_the_structures_mesh": -0.67, "parting_N1–H2_Å": 2.64, "bonded": "N to 2 Al and 1 Zr; H to 2 Al and 1 Zr"}}, "at_the_top": {"bonds_to_the_slab_Å": {"N1–Al(s)": [1.83, 1.85], "N1–Zr(s)": [2.25], "H2–Zr(s)": [2.0]}, "bader_charge_e": -2.14, "bader_charges_e": {"N1": -1.91, "H2": -0.23}, "work_function_eV": {"clean": 4.21, "with_it": 4.25}, "d_band_centre_of_the_bonded_atoms_when_clean_eV": 1.24, "largest_move_of_a_slab_atom_Å": 0.23, "wavenumbers_cm-1": "1296i 342 417 468 686 1345", "structure_Å": "N1 0.00 0.00 0.33; H2 -1.32 0.88 0.55; Zr(s) -0.98 1.01 -1.42; Al(s) 1.67 0.60 -0.17; Al(s) -0.51 -1.69 -0.18"}}, "run_times": ["a search for a fragment's poses with the learned potential PET-MAD (86 atoms): 77 s on 16 vCPUs (Intel Xeon).", "a search for a step's saddles with the learned potential PET-MAD (86 atoms): 405 s on 16 vCPUs (AMD EPYC).", "rev-vdW-DF2 search for a saddle and its ends in our DFT code, with the learned potential PET-MAD choosing the steps (86 atoms): 325 s on 16 vCPUs (AMD EPYC).", "rev-vdW-DF2 relaxation of a slab in our DFT code (84 atoms): 34 s on 16 vCPUs (Intel Xeon).", "rev-vdW-DF2 single point on a slab in our DFT code, with a search for lower electronic states, 3 runs (84 to 86 atoms): 20 to 526 s each on 16 vCPUs (AMD EPYC, Intel Xeon).", "r²SCAN+rVV10 single point on a slab in our DFT code, with a search for lower electronic states, 2 runs (84 to 86 atoms): 74 to 204 s each on 16 vCPUs (AMD EPYC, Intel Xeon).", "optB88-vdW single point on a slab in our DFT code, with a search for lower electronic states, 2 runs (84 to 86 atoms): 57 to 95 s each on 16 vCPUs (Intel Xeon).", "RPBE single point on a slab in our DFT code, with a search for lower electronic states, 2 runs (84 to 86 atoms): 25 to 53 s each on 16 vCPUs (AMD EPYC, Intel Xeon).", "searches for saddles and their ends with a learned potential, and not DFT (86 atoms): 20 s on one shared H100.", "rev-vdW-DF2 force constants of an adsorbate by finite differences in our DFT code (86 atoms): 135 s on 16 vCPUs (AMD EPYC)."]}